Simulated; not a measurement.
{"formula": "Ca3Er2UN6", "space_group": "C2/m", "property": "Bader charges", "method": {"name": "r²SCAN, with Bader's analysis of the density", "program": "our DFT code", "known_error": "In our tests on ten compounds of lanthanides with 4f in the core, our DFT code's charge on the lanthanide was 0.03 to 0.08 e higher than VASP's, and no other element's differed by more."}, "notes": ["A Bader charge is not an oxidation state: in a salt it's usually smaller, and in an alloy it also counts how the atoms share the space.", "Our own script averages the atoms' charges, and gives any maximum of the density on a bond between two like atoms of a non-metal or metalloid to those atoms.", "The values leave out spin–orbit coupling.", "The remaining notes are on the crystal's structure and ground state.", "Er is calculated as trivalent, with its 4f electrons held in the core, so their moment and levels are left out. Its PAW file is pslibrary's, regenerated with an added f projector that was set by agreement with VASP.", "In our tests against measurement, r²SCAN bound U₂N₃ too strongly, by 0.12 to 0.15 eV per atom, though it had UN's formation energy right.", "The gap in r²SCAN is typically 20 to 30% too narrow, by our tests.", "With spin–orbit coupling a gap in r²SCAN is usually too narrow, so it needn't be nearer the real one than the gap without.", "The ground state's values with spin–orbit coupling are our DFT code's without it, plus the changes that VASP finds in r²SCAN, since our DFT code can't add it with our PAW files that hold 4f electrons in the core."], "caution": "The crystal's structure or ground state is in some doubt; see the notes after the results.", "values": {"mean_charges_e": {"Ca": 1.45, "Er": 1.93, "U": 2.45, "N": -1.78}, "mean_basin_volumes_Å3": {"Ca": 12.2, "Er": 13.3, "U": 15.1, "N": 15.9}}, "structure": {"cell": {"a": 5.953, "b": 10.316, "c": 6.003, "beta": 109.33}, "sites": [["Ca", "2a", 0, 0, 0], ["Ca", "4g", 0, 0.3323, 0], ["Er", "4h", 0, 0.1667, 0.5], ["U", "2d", 0, 0.5, 0.5], ["N", "4i", 0.2613, 0, 0.7146], ["N", "8j", 0.2296, 0.3435, 0.7196]], "relaxed_in": "r²SCAN", "starting_structure": "a calculated one from the Alexandria database"}, "ground_state": {"method": "r²SCAN", "program": "our DFT code", "energy_above_hull_meV_per_atom": 0, "magnetic_order_without_4f_moments": "none"}, "notes_on_the_results": {"notes": ["The remaining notes are on the crystal's structure and ground state.", "The ground state's band edges weren't searched for again with spin–orbit coupling, so its gap with that may be too wide."]}, "run_times": {"this_property": ["Our DFT code, r²SCAN single point with Bader charges (12 atoms, 240 k-points): 25 s on 4 vCPUs (Intel Xeon)."]}}